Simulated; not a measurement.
{"formula": "Ni2TiSn", "space_group": "Fm-3m", "property": "surface energy and work function", "of": {"face": "(1 0 0)", "terminations": ["TiSn, with 2 Ni at 1.52 Å beneath it as cut", "2 Ni, with TiSn at 1.52 Å beneath it as cut"]}, "method": {"name": "r²SCAN on a slab", "program": "dft", "known_error": "In our r²SCAN tests, work functions were 0.2 eV too low on average and up to 0.7 (37 faces of 16 crystals), and five elements' mean surface energies within 21% of measurement; compounds' are untested."}, "notes": ["The slab has no spin, so any moment that Ni would take up at the face is left out.", "The surface stress is rough: in our test on one face of a metal, it went from 0.8 to 1.9 N/m with the mesh and the thickness.", "The cut breaks 21.7 Ni–Sn (2.63 Å), 21.7 Ni–Ti (2.63 Å), 10.9 Ni–Ni (3.03 Å) and 10.9 Ti–Sn (3.03 Å) bonds per nm², for the two new faces together.", "The slab's two sides differ, so its energy and stress are their means, and any pair of numbers is in the order of the terminations.", "The slab is bare and stoichiometric. A learned potential (PET-OMat) chose its cut and starting positions, from which r²SCAN relaxed it, with its middle held. A reconstruction may have been missed, and no other thickness was tried.", "The values leave out spin–orbit coupling."], "values": {"mean_surface_energy_J_per_m2": 2.03, "work_function_eV": [3.87, 4.52], "mean_tensile_surface_stress_averaged_over_directions_N_per_m": 2.4, "outer_atoms_move_out_from_slab_middle_A": [{"Ti": -0.1, "Sn": 0.1}, {"Ni": -0.18}]}, "structure": {"cell": {"a": 6.067}, "sites": [["Ni", "8c", 0.25, 0.25, 0.25], ["Ti", "4a", 0, 0, 0], ["Sn", "4b", 0.5, 0.5, 0.5]], "relaxed_in": "r²SCAN", "starting_structure": "a measured one from the Crystallography Open Database", "slab": {"atoms": 20, "thickness_A": 15.2, "surface_cell": {"a": 4.29, "b": 4.29, "gamma": 90.0}}}, "ground_state": {"method": "r²SCAN", "program": "dft", "energy_above_hull_meV_per_atom": 56, "magnetic_order": "none"}, "notes_on_the_results": {"notes": ["Another cut of this face gives 2.06 J/m²."]}, "run_times": {"this_property": ["The learned potential PET-OMat, first guess at the structure, which DFT may not use (4 atoms): 7 s on 4 vCPUs (Intel Xeon).", "The learned potential PET-OMat, screening and relaxations of candidate slabs, 3 runs (at most 112 atoms): from 23 s (1 face) to 68 s (8 faces) on 16 vCPUs, summing to 2.2 min.", "r²SCAN relaxation in a fixed cell, 5 runs (cell with vacuum): from 22 s (16 atoms, 81 k-points, 5 steps) to 78 s (40 atoms, 45 k-points, 7 steps) on 16 vCPUs (AMD EPYC), summing to 3.5 min.", "r²SCAN single point, 6 runs: from 22 s (20 atoms, 169 k-points, cell with vacuum) to 64 s (40 atoms, 91 k-points, cell with vacuum) on 16 vCPUs (AMD EPYC), summing to 4.4 min.", "r²SCAN single point, 4 runs: from 27 s (4 atoms, 3,211 k-points) to 57 s (4 atoms, 3,627 k-points) on 4 vCPUs (AMD EPYC), summing to 2.7 min.", "Together these used 2.9 vCPU-hours.", "These runs were for 5 cuts of its faces together."]}}